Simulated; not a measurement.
{"formula": "Mn3Sn", "space_group": "Cmcm", "property": "relaxed structure and ground state", "method": {"name": "r²SCAN+D4", "program": "dft", "in_general": "The crystal is relaxed with density functional theory in a plane-wave PAW code, using r²SCAN+D4, with spin. That is r²SCAN, a meta-GGA functional, with the D4 correction for dispersion forces. DFT starts from a learned potential's guess (PET-MAD or PET-OMat) where that lies near the starting structure, and from the starting structure too where the guess goes far. A few collinear magnetic orders are tried wherever a moment survives, and the relaxation keeps the starting symmetry unless such an order lowers it. All this is at 0 K, for perfectly ordered crystals, without zero-point energy, spin–orbit coupling or a Hubbard U. D4 adds an attraction between pairs of atoms, whose strength goes by their elements, their numbers of neighbours and their estimated charges, and a term for triples. For many elements the pairs' strength can change abruptly with the number of neighbours, which put steps of up to 40 meV per atom in the energies of their measured crystals as we scaled the cells. Such steps turned up with Be, Na, Mg, K, Ca, Cr, Mn, Fe, Co, Ni, Rb, Sr, Tc, Ru, Pd, In, Sn, Cs, Ba, Eu, Re, Os, Tl and Pb, though seldom with some of them. Smaller ones, of up to about 7 meV per atom, also turned up with some of the other elements, most often Mo and W.", "caveats": ["Grey tin, the reference for Sn, really lies about 0.02 eV per atom below white tin, the metal (Mehl et al., arXiv:2010.07168), and r²SCAN makes that 0.13. So a metal's formation energy can be about 0.1 eV too high for each Sn atom, as our fit to measured intermetallics also finds, with a wide scatter. That changes its energy above competing phases only as far as elemental Sn is one of those competing phases.", "In our tests, without D4, r²SCAN made most magnetic metals' net moments too large, a few by over half. A weak moment can be several times too large, and even a large one may not be real.", "Real crystals have a little extra Mn on the Sn sites. This is the ideal Mn₃Sn."]}, "notes": ["Grey tin, the reference for Sn, really lies about 0.02 eV per atom below white tin, the metal (Mehl et al., arXiv:2010.07168), and r²SCAN makes that 0.13. So a metal's formation energy can be about 0.1 eV too high for each Sn atom, as our fit to measured intermetallics also finds, with a wide scatter. That changes its energy above competing phases only as far as elemental Sn is one of those competing phases.", "In our tests, without D4, r²SCAN made most magnetic metals' net moments too large, a few by over half. A weak moment can be several times too large, and even a large one may not be real.", "The dispersion term of r²SCAN+D4 can change abruptly with an atom's number of neighbours. As we scaled measured crystals' cells, this put steps of up to 36 meV per atom in the energies of some with Mn, and of up to 7 meV per atom in the energies of some with Sn. We didn't check this crystal or its elements' references for such a step. One could make its cell and energy wrong."], "caution": "Some of these results are doubtful; see the notes after them.", "structure": {"cell": {"a": 5.717, "b": 9.859, "c": 4.648}, "sites": [["Mn", "4c", 0, 0.1493, 0.25], ["Mn", "8g", 0.2484, 0.9129, 0.25], ["Sn", "4c", 0, 0.6687, 0.25]], "relaxed_in": "r²SCAN+D4", "starting_structure": "a measured one from the Crystallography Open Database", "before_relaxation": {"space_group": "P6_3/mmc", "cell": {"a": 5.67, "c": 4.53}, "sites": [["Mn", "6h", 0.833, 0.666, 0.25], ["Sn", "2c", "1/3", "2/3", 0.25]]}}, "values": {"volume_Å3_per_atom": 16.37, "density_g_per_cm3": 7.19, "formation_energy_eV_per_atom": -0.051, "band_gap_eV": 0.0, "magnetic_order": "antiferromagnetic", "net_spin_moment_μB_per_formula_unit": 0.0, "largest_atomic_spin_moment_μB": 3.81}, "measured": ["Measured at an unlisted temperature, in space group P6_3/mmc: a = 5.670 Å and c = 4.530 Å (Transactions of the Metallurgical Society of AIME 242, 1661, 1968; COD 1522909). The relaxed volume is 3.9% larger. The relaxed crystal is less symmetric than the measured one: its cell's shape differs by strains of up to 1.3%, and its atoms are displaced by up to 0.17 Å."], "notes_on_the_results": {"notes": ["Relaxed Mn₃Sn: space group Cmcm, 8 atoms in the primitive cell, 16.37 Å³ per atom, 7.19 g/cm³", "The crystal began in space group P6_3/mmc with 8 atoms in the primitive cell, and lost some of that symmetry.", "Neighbours: Mn1 has 8 Mn (2 at 2.73, 4 at 2.79 and 2 at 2.97 Å) and 4 Sn (2 at 2.86 and 2 at 2.94 Å) [anticuboctahedron]. Mn2 has 8 Mn at 2.73 to 2.97 Å and 4 Sn (1 at 2.80, 2 at 2.85 and 1 at 2.90 Å) [anticuboctahedron]. Sn has 12 Mn at 2.80 to 2.94 Å [anticuboctahedron].", "DFT ends in this structure both from the starting structure and from a learned potential's guess.", "Formation energy: −0.051 eV per atom, from antiferromagnetic δ-Mn (space group Im-3m, not its usual form) and grey Sn (space group Fd-3m).", "Magnetism: undecided, since the lowest states are too close to rank with confidence. One has a net moment of 3.8 μB per formula unit, and the results here are for another, which is antiferromagnetic, with no net moment. Spins are opposed in all of the Mn1–Mn2 pairs at 2.73 Å and in all at 2.79 Å. The moments within atomic spheres, whose radii are about 0.4 of each atom's shortest bond and so grow with it, are Mn1 ±3.81, Mn2 ±3.77 μB.", "This is the lowest state found from 13 collinear starts. On the structure relaxed from parallel spins, rougher runs with fewer k-points give the states these energies in meV per Mn, by the share of Mn–Mn pairs that are opposed: 2/3 at 2.81 Å, 2/3 at 2.93 Å and none at 3.97 Å, −23; none at 2.81 Å, 2/3 at 2.93 Å and none at 3.97 Å, −23; this order (2/3 at 2.81 Å, none at 2.93 Å and none at 3.97 Å), −16.7; 2/3 at 2.81 Å, 2/3 at 2.93 Å and 1/3 at 3.97 Å, −2.0; parallel, 0. With each relaxed and with the full k-points, this state lies 29 meV per Mn below parallel spins. The order that is lowest in the list ends 1.5 meV per Mn above this one. The list leaves out further states, from +5.9 up.", "By our own fit to the orders' energies, the couplings compete. So a non-collinear order, which this search leaves out, is likely to be lower.", "Band gap (r²SCAN+D4): none, so it is a metal. The density of states at the Fermi level, averaged over about 0.1 eV, is 0.92 per eV per atom."]}, "run_times": {"this_calculation": ["r²SCAN+D4 single point, 11 runs (spin-polarised): from 26 s (8 atoms, 80 k-points) to 2.9 min (8 atoms, 150 k-points) on 4 vCPUs (Intel Xeon), summing to 17 min.", "r²SCAN+D4 single point, 10 runs (spin-polarised): from 10 s to 93 s (both of those: 16 atoms, 144 k-points, light settings) on 16 vCPUs, summing to 6.8 min.", "r²SCAN+D4 relaxation, 6 runs (spin-polarised): from 22 s (8 atoms, 392 k-points, 4 steps) to 2.8 min (8 atoms, 441 k-points, 11 steps) on 16 vCPUs, summing to 9.4 min.", "r²SCAN+D4 relaxation (8 atoms, 150 k-points, spin-polarised, 4 steps): 2.0 min on 4 vCPUs (Intel Xeon).", "r²SCAN+D4 single point with band energies (16 atoms, 550 k-points, bands at 177 k-points, spin-polarised): 1.8 min on 16 vCPUs (AMD EPYC).", "Together these used 6.1 vCPU-hours."]}}